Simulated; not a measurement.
{"material": "amorphous MgO on InGaSb₂", "family": "amorphous insulators on silicon, germanium and other cubic channels", "design": {"channel": "InGaSb2", "host": "Mg", "guest": null, "share": 0.5, "nitrogen": 0}, "what": "one periodic stack of amorphous MgO and InGaSb₂(001), with two interfaces", "formula": "Ga24In24Mg107O119Sb40", "method": "A stack is periodic, with two abrupt interfaces on InGaSb₂(001), and has no native oxide, interlayer, hydrogen or fixed charge. Both of the channel's faces end in Ga and In. The insulator has just enough extra anions to take the electrons of the faces' cut bonds. The channel is an unstrained, ordered cell of eight atoms, and not a random alloy. The insulator was melted and quenched between the faces by the learned potential PET-MAD, with every mass set to 25 u, under restraints that keep the channel whole, its back bonds free of anions, the anions apart and the film unpolarised. Then r²SCAN relaxed it for up to about eight steps at one k-point, with the channel's inner planes held, and lined up the two sides by the potentials at their atoms. The insulator's edges are medians over 6 cells of the glass alone, which PET-MAD quenched and r²SCAN relaxed. They are from PBE0 with 1/ε∞ of exact exchange, in one snapshot of PET-MAD's zero-point and 300 K vibrations. The channel's edges are HSE06's at r²SCAN's lattice, with the valence edge raised as spin–orbit coupling raises r²SCAN's. The code is our DFT code, but for the channel's lattice and spin–orbit shift and the glass's ε∞, which are VASP's.", "check_against_measurements": {"summary": "This method failed its check, against internal photoemission from one group on 12 channels and photoemission from seven groups on silicon. Between channels, a change in the insulator's conduction edge over the channel's valence edge was 0.68 eV off (root mean square), where 0.5 was allowed and predicting no change gives 0.70. A change of insulator was 0.69 eV off for electrons, against 0.64, and 0.87 for holes, against 0.92. Without silica, both were about twice as far off as predicting no change. Against internal photoemission, the conduction edges of insulators other than silica lay 0.5 eV too low on silicon, on average, and 0.5 eV too high on germanium. Barriers for holes were 0.7 eV too high on average, and Al₂O₃'s and HfO₂'s on silicon 0.9 to 2.3 eV too high. Nine of the alloy channels weren't compared, SiGe among them. The channel's gap, which the barrier for electrons subtracts, is unchecked, as are the density, the permittivity and the bonds.", "properties": {}}, "caveats": ["The potential feels no long-range field, and it sets where the ions near the interface end up, and so the interface's dipole. Melting eight pairs again in r²SCAN moved their mean barriers by up to 0.7 eV, and the standard errors leave that out.", "A stack has a gap if r²SCAN gives it over 0.3 eV at its one k-point. The others are averaged in, and the mean is unsound if they are the majority.", "By our own rule, a cell is partly crystallised if its cations' strongest Bragg peak is over half a perfect crystal's. Glassy ones have 0.15 to 0.4 of it, and some lie between.", "The hybrid's gaps of these glasses can miss those of real films by about 2 eV either way. Silica's is 9.9 eV against a measured 8.9 (Afanas'ev and Stesmans, 2000)."], "caution": "Some of these results are doubtful; see the notes after them.", "this_stack": {"electron_barrier_ev": 2.358, "hole_barrier_ev": 3.182, "r2scan_gap_at_one_k_point_ev": 0.956}, "mean_of_all_stacks": {"electron_barrier_ev": 2.427, "hole_barrier_ev": 3.113, "percent_with_a_gap": 90.0}, "partly_crystallised": false, "strongest_bragg_peak_of_the_cations": 0.14, "mean_atom_of_the_channel_faces": {"bonds_to_insulator_anions": 1.938, "bonds_to_insulator_cations": 0.375, "bonds_along_the_face": 0.0, "share_with_under_four_bonds": 0.125}, "largest_force_left_ev_angstrom": 0.096, "quench_ps": 14.4, "structure_from_learned_potential": {"lattice_angstrom": [[12.697, 0.0, 0.0], [0.0, 12.697, 0.0], [0.0, 0.0, 35.569]], "sites_fractional": [["Ga", 0.0534, 0.9849, 0.4623], ["In", 0.2032, 0.2267, 0.447], ["Ga", 0.0192, 0.5232, 0.4395], ["In", 0.2413, 0.7278, 0.4409], ["Ga", 0.5102, 0.0162, 0.4354], ["In", 0.7188, 0.221, 0.4483], ["Ga", 0.5223, 0.5328, 0.4582], ["In", 0.7313, 0.7274, 0.4425], ["Sb", 0.1076, 0.3709, 0.3983], ["Sb", 0.3703, 0.1366, 0.4011], ["Sb", 0.1196, 0.8764, 0.4026], ["Sb", 0.3945, 0.6164, 0.4021], ["Sb", 0.6087, 0.3796, 0.4084], ["Sb", 0.8931, 0.1162, 0.4117], ["Sb", 0.6173, 0.8719, 0.3982], ["Sb", 0.8771, 0.6222, 0.3982], ["Ga", 0.9875, 0.2408, 0.3581], ["In", 0.2494, 0.0009, 0.3566], ["Ga", 0.9967, 0.7508, 0.3572], ["In", 0.2521, 0.4977, 0.3574], ["Ga", 0.5003, 0.2581, 0.3585], ["In", 0.7601, 0.0071, 0.3592], ["Ga", 0.4969, 0.7473, 0.3561], ["In", 0.741, 0.4904, 0.3576], ["Sb", 0.1164, 0.125, 0.3124], ["Sb", 0.3836, 0.375, 0.3124], ["Sb", 0.1164, 0.625, 0.3124], ["Sb", 0.3836, 0.875, 0.3124], ["Sb", 0.6164, 0.125, 0.3124], ["Sb", 0.8836, 0.375, 0.3124], ["Sb", 0.6164, 0.625, 0.3124], ["Sb", 0.8836, 0.875, 0.3124], ["Ga", 0.0, 0.0, 0.2677], ["In", 0.25, 0.25, 0.2677], ["Ga", 0.0, 0.5, 0.2677], ["In", 0.25, 0.75, 0.2677], ["Ga", 0.5, 0.0, 0.2677], ["In", 0.75, 0.25, 0.2677], ["Ga", 0.5, 0.5, 0.2677], ["In", 0.75, 0.75, 0.2677], ["Sb", 0.1164, 0.375, 0.2231], ["Sb", 0.3836, 0.125, 0.2231], ["Sb", 0.1164, 0.875, 0.2231], ["Sb", 0.3836, 0.625, 0.2231], ["Sb", 0.6164, 0.375, 0.2231], ["Sb", 0.8836, 0.125, 0.2231], ["Sb", 0.6164, 0.875, 0.2231], ["Sb", 0.8836, 0.625, 0.2231], ["Ga", 0.0, 0.25, 0.1785], ["In", 0.25, 0.0, 0.1785], ["Ga", 0.0, 0.75, 0.1785], ["In", 0.25, 0.5, 0.1785], ["Ga", 0.5, 0.25, 0.1785], ["In", 0.75, 0.0, 0.1785], ["Ga", 0.5, 0.75, 0.1785], ["In", 0.75, 0.5, 0.1785], ["Sb", 0.1164, 0.125, 0.1339], ["Sb", 0.3836, 0.375, 0.1339], ["Sb", 0.1164, 0.625, 0.1339], ["Sb", 0.3836, 0.875, 0.1339], ["Sb", 0.6164, 0.125, 0.1339], ["Sb", 0.8836, 0.375, 0.1339], ["Sb", 0.6164, 0.625, 0.1339], ["Sb", 0.8836, 0.875, 0.1339], ["Ga", 0.9936, 0.0017, 0.0907], ["In", 0.2479, 0.2532, 0.0873], ["Ga", 0.9904, 0.5067, 0.0893], ["In", 0.2543, 0.7478, 0.0887], ["Ga", 0.4943, 0.0067, 0.0898], ["In", 0.7571, 0.2455, 0.0894], ["Ga", 0.4958, 0.5012, 0.0901], ["In", 0.7486, 0.7559, 0.0889], ["Sb", 0.1007, 0.377, 0.0432], ["Sb", 0.3946, 0.1396, 0.0424], ["Sb", 0.1279, 0.8908, 0.0488], ["Sb", 0.3784, 0.617, 0.0405], ["Sb", 0.6305, 0.3915, 0.0492], ["Sb", 0.8949, 0.1294, 0.043], ["Sb", 0.6226, 0.8989, 0.046], ["Sb", 0.8937, 0.6448, 0.0437], ["Ga", 0.0547, 0.2174, 0.9938], ["In", 0.2395, 0.0333, 0.0009], ["Ga", 0.0325, 0.7638, 0.0015], ["In", 0.2003, 0.5236, 0.9974], ["Ga", 0.5337, 0.2722, 0.0009], ["In", 0.7307, 0.046, 0.9968], ["Ga", 0.5377, 0.7343, 0.0152], ["In", 0.7344, 0.5441, 0.0047], ["O", 0.3312, 0.8307, 0.6255], ["O", 0.3648, 0.171, 0.924], ["O", 0.0888, 0.4548, 0.67], ["Mg", 0.5854, 0.0818, 0.851], ["Mg", 0.052, 0.1108, 0.6195], ["Mg", 0.0819, 0.6192, 0.7832], ["O", 0.1172, 0.2712, 0.7938], ["O", 0.983, 0.6938, 0.5397], ["Mg", 1.0, 0.9924, 0.9505], ["Mg", 0.4083, 0.0942, 0.7331], ["Mg", 0.9119, 0.0591, 0.6831], ["O", 0.5965, 0.1118, 0.4608], ["Mg", 0.8536, 0.5298, 0.9217], ["O", 0.6498, 0.8127, 0.8984], ["Mg", 0.9967, 0.1751, 0.9045], ["Mg", 0.2879, 0.0764, 0.5787], ["O", 0.3204, 0.3956, 0.722], ["Mg", 0.8477, 0.6849, 0.8665], ["Mg", 0.9675, 0.2369, 0.824], ["Mg", 0.5034, 0.6706, 0.5769], ["O", 0.1916, 0.0421, 0.6222], ["O", 0.4299, 0.7528, 0.8738], ["O", 0.1766, 0.8744, 0.687], ["O", 0.4497, 0.5037, 0.5012], ["Mg", 0.6783, 0.7272, 0.7818], ["Mg", 0.4406, 0.477, 0.7973], ["O", 0.8402, 0.5526, 0.6883], ["O", 0.3421, 0.3897, 0.5666], ["Mg", 0.4875, 0.4255, 0.549], ["O", 0.0294, 0.0236, 0.8967], ["Mg", 0.6006, 0.4907, 0.7452], ["O", 0.1218, 0.4298, 0.8552], ["Mg", 0.7185, 0.4665, 0.6833], ["Mg", 0.9784, 0.9645, 0.8483], ["Mg", 0.573, 0.787, 0.8513], ["O", 0.8115, 0.6763, 0.923], ["O", 0.6741, 0.3372, 0.8928], ["Mg", 0.9833, 0.5063, 0.852], ["O", 0.8947, 0.8397, 0.8757], ["O", 0.8089, 0.1868, 0.5813], ["O", 0.2603, 0.9512, 0.5451], ["Mg", 0.3061, 0.4203, 0.6694], ["O", 0.5443, 0.793, 0.7958], ["O", 0.4517, 0.3895, 0.6444], ["Mg", 0.9206, 0.7678, 0.7875], ["Mg", 0.4938, 0.8363, 0.6332], ["O", 0.6909, 0.9934, 0.8304], ["Mg", 0.6971, 0.2174, 0.5456], ["Mg", 0.4112, 0.7502, 0.7703], ["Mg", 0.241, 0.3506, 0.7662], ["Mg", 0.1862, 0.8928, 0.632], ["O", 0.1596, 0.9896, 0.9537], ["O", 0.3964, 0.1457, 0.6158], ["Mg", 0.1489, 0.0217, 0.7051], ["O", 0.2504, 0.4306, 0.9496], ["Mg", 0.0455, 0.4903, 0.6189], ["Mg", 0.9773, 0.4959, 0.7064], ["O", 0.1611, 0.4923, 0.7654], ["Mg", 0.6752, 0.6924, 0.5222], ["Mg", 0.1274, 0.415, 0.9096], ["Mg", 0.0823, 0.1691, 0.5308], ["O", 0.2013, 0.1987, 0.5653], ["Mg", 0.3334, 0.6047, 0.5138], ["O", 0.3277, 0.5487, 0.8836], ["Mg", 0.5191, 0.085, 0.5068], ["O", 0.7396, 0.1688, 0.7643], ["Mg", 0.6415, 0.9488, 0.922], ["O", 0.4835, 0.9532, 0.6682], ["Mg", 0.0551, 0.808, 0.7115], ["O", 0.5183, 0.1808, 0.7065], ["Mg", 0.6154, 0.4225, 0.9334], ["O", 0.5358, 0.5538, 0.9221], ["Mg", 0.5486, 0.905, 0.7151], ["O", 0.201, 0.6559, 0.825], ["Mg", 0.0491, 0.2904, 0.6758], ["Mg", 0.197, 0.1404, 0.7824], ["O", 0.0103, 0.2676, 0.6213], ["Mg", 0.34, 0.8975, 0.6854], ["Mg", 0.7735, 0.8728, 0.844], ["O", 0.8036, 0.756, 0.7504], ["Mg", 0.0658, 0.6943, 0.5877], ["O", 0.9534, 0.61, 0.6114], ["Mg", 0.766, 0.7753, 0.6006], ["O", 0.9245, 0.3819, 0.8149], ["Mg", 0.7095, 0.495, 0.584], ["O", 0.3901, 0.1373, 0.5307], ["O", 0.328, 0.7449, 0.491], ["O", 0.1372, 0.0125, 0.7609], ["O", 0.2816, 0.9866, 0.89], ["Mg", 0.9855, 0.9895, 0.7693], ["O", 0.1081, 0.4295, 0.576], ["O", 0.4359, 0.7908, 0.7161], ["O", 0.9839, 0.4865, 0.4892], ["Mg", 0.4171, 0.9036, 0.8969], ["O", 0.1065, 0.6367, 0.4518], ["Mg", 0.281, 0.8104, 0.5681], ["O", 0.5587, 0.5298, 0.5794], ["O", 0.4822, 0.673, 0.6361], ["Mg", 0.3902, 0.4874, 0.9314], ["Mg", 0.2376, 0.5156, 0.5727], ["O", 0.68, 0.4308, 0.6334], ["Mg", 0.8455, 0.8263, 0.9288], ["O", 0.7943, 0.1644, 0.6886], ["Mg", 0.3169, 0.2844, 0.9574], ["O", 0.1538, 0.7556, 0.8966], ["O", 0.304, 0.5882, 0.6818], ["Mg", 0.6895, 0.5492, 0.8307], ["O", 0.6334, 0.8631, 0.6107], ["Mg", 0.1025, 0.4057, 0.5197], ["Mg", 0.0611, 0.6736, 0.9289], ["Mg", 0.3933, 0.2454, 0.8075], ["Mg", 0.522, 0.1456, 0.5816], ["Mg", 0.2759, 0.9739, 0.8356], ["Mg", 0.0705, 0.6212, 0.5043], ["Mg", 0.3248, 0.6708, 0.627], ["Mg", 0.5083, 0.1094, 0.9395], ["O", 0.8771, 0.235, 0.8764], ["O", 0.4713, 0.353, 0.9614], ["O", 0.7049, 0.379, 0.8158], ["O", 0.5389, 0.5089, 0.8388], ["O", 0.1353, 0.2475, 0.8979], ["O", 0.0673, 0.7711, 0.766], ["O", 0.991, 0.2896, 0.5286], ["O", 0.4142, 0.5941, 0.7614], ["O", 0.6306, 0.0978, 0.9029], ["Mg", 0.7953, 0.0596, 0.7994], ["O", 0.1959, 0.1951, 0.9804], ["Mg", 0.1891, 0.2877, 0.8454], ["O", 0.2763, 0.1481, 0.8321], ["O", 0.1308, 0.8277, 0.5869], ["Mg", 0.8968, 0.8209, 0.5228], ["Mg", 0.2122, 0.1129, 0.9208], ["O", 0.5642, 0.2932, 0.5675], ["Mg", 0.5809, 0.3527, 0.8495], ["Mg", 0.3037, 0.028, 0.5012], ["O", 0.3018, 0.0545, 0.6965], ["O", 0.1259, 0.9025, 0.8353], ["O", 0.4568, 0.992, 0.8494], ["Mg", 0.0296, 0.3957, 0.7722], ["O", 0.9734, 0.6603, 0.8291], ["O", 0.753, 0.2845, 0.4999], ["O", 0.6205, 0.6316, 0.4729], ["O", 0.8411, 0.4369, 0.5605], ["O", 0.8477, 0.0249, 0.6338], ["O", 0.9748, 0.1524, 0.9586], ["Mg", 0.4703, 0.5986, 0.8755], ["Mg", 0.8761, 0.3768, 0.5093], ["O", 0.1144, 0.6549, 0.9804], ["Mg", 0.8162, 0.8542, 0.7093], ["Mg", 0.7284, 0.9292, 0.6478], ["O", 0.9682, 0.338, 0.7231], ["Mg", 0.8207, 0.6125, 0.7372], ["Mg", 0.2695, 0.1411, 0.6529], ["Mg", 0.0904, 0.7519, 0.8459], ["Mg", 0.4408, 0.304, 0.7252], ["O", 0.5556, 0.786, 0.5393], ["O", 0.3205, 0.3853, 0.8148], ["Mg", 0.8884, 0.5867, 0.5615], ["Mg", 0.7392, 0.2015, 0.9024], ["O", 0.2428, 0.2941, 0.6438], ["Mg", 0.479, 0.935, 0.7981], ["O", 0.7304, 0.3863, 0.7343], ["Mg", 0.6504, 0.916, 0.5586], ["O", 0.3481, 0.6622, 0.5682], ["O", 0.3307, 0.2083, 0.7595], ["O", 0.7203, 0.718, 0.8348], ["Mg", 0.2819, 0.6964, 0.8722], ["O", 0.8135, 0.7927, 0.6554], ["Mg", 0.6545, 0.2939, 0.7732], ["Mg", 0.9165, 0.2982, 0.5776], ["O", 0.3287, 0.8796, 0.7924], ["Mg", 0.1479, 0.3018, 0.5995], ["O", 0.1541, 0.0845, 0.4815], ["O", 0.6105, 0.1619, 0.9798], ["Mg", 0.8048, 0.3657, 0.8574], ["O", 0.029, 0.6697, 0.6906], ["O", 0.9416, 0.5369, 0.7603], ["O", 0.6345, 0.6713, 0.986], ["Mg", 0.6631, 0.1008, 0.7205], ["O", 0.9837, 0.8264, 0.9577], ["Mg", 0.4983, 0.103, 0.6583], ["O", 0.0102, 0.5292, 0.9126], ["O", 0.5187, 0.3686, 0.7678], ["O", 0.0127, 0.9137, 0.5036], ["O", 0.5036, 0.2166, 0.843], ["O", 0.9492, 0.9361, 0.717], ["Mg", 0.2393, 0.5087, 0.8369], ["Mg", 0.9013, 0.6658, 0.6585], ["Mg", 0.5867, 0.3154, 0.6239], ["O", 0.7785, 0.9578, 0.9507], ["Mg", 0.1509, 0.6009, 0.6699], ["O", 0.4417, 0.9661, 0.4808], ["O", 0.6955, 0.9497, 0.7023], ["Mg", 0.0993, 0.9396, 0.5503], ["Mg", 0.7659, 0.1594, 0.6339], ["Mg", 0.4582, 0.6469, 0.6954], ["O", 0.8086, 0.8917, 0.5633], ["O", 0.7487, 0.4682, 0.955], ["O", 0.1934, 0.5493, 0.5219], ["Mg", 0.4576, 0.8203, 0.4984], ["O", 0.4952, 0.9579, 0.939], ["O", 0.9469, 0.0951, 0.8094], ["Mg", 0.3694, 0.3021, 0.6105], ["O", 0.0552, 0.1257, 0.6789], ["Mg", 0.5421, 0.5207, 0.638], ["O", 0.2048, 0.3078, 0.4955], ["Mg", 0.8156, 0.4449, 0.7806], ["Mg", 0.3046, 0.2704, 0.5331], ["O", 0.6125, 0.1629, 0.6291], ["O", 0.5793, 0.5436, 0.695], ["O", 0.7059, 0.5716, 0.7746], ["Mg", 0.1778, 0.8705, 0.782], ["Mg", 0.6528, 0.6787, 0.9301], ["Mg", 0.384, 0.1226, 0.8717], ["Mg", 0.2885, 0.5398, 0.736], ["O", 0.5194, 0.009, 0.7539], ["O", 0.7792, 0.7718, 0.4941], ["O", 0.7472, 0.6475, 0.5696], ["O", 0.8218, 0.521, 0.8655], ["Mg", 0.8666, 0.0336, 0.578], ["O", 0.8836, 0.9091, 0.803], ["O", 0.0164, 0.0618, 0.5673], ["O", 0.1796, 0.6073, 0.6156], ["Mg", 0.8298, 0.2649, 0.7259], ["Mg", 0.1493, 0.9127, 0.9012], ["O", 0.6148, 0.0664, 0.5478]]}, "structure_after_r2scan": {"lattice_angstrom": [[12.697, 0.0, 0.0], [0.0, 12.697, 0.0], [0.0, 0.0, 35.569]], "sites_fractional": [["Ga", 0.0557, 0.9745, 0.4611], ["In", 0.206, 0.2145, 0.4465], ["Ga", 0.0203, 0.5115, 0.4387], ["In", 0.2417, 0.7161, 0.4405], ["Ga", 0.5103, 0.0065, 0.4341], ["In", 0.7201, 0.2082, 0.4479], ["Ga", 0.5261, 0.5218, 0.457], ["In", 0.7334, 0.7189, 0.4412], ["Sb", 0.1097, 0.3604, 0.3984], ["Sb", 0.3749, 0.1332, 0.4007], ["Sb", 0.1239, 0.8678, 0.4021], ["Sb", 0.3978, 0.611, 0.4012], ["Sb", 0.613, 0.3703, 0.4084], ["Sb", 0.8957, 0.1118, 0.4109], ["Sb", 0.6184, 0.864, 0.3976], ["Sb", 0.8818, 0.6171, 0.3974], ["Ga", 0.9865, 0.2386, 0.3572], ["In", 0.2492, 0.9999, 0.3569], ["Ga", 0.9973, 0.7497, 0.3567], ["In", 0.2502, 0.4946, 0.3581], ["Ga", 0.5013, 0.2575, 0.3579], ["In", 0.7585, 0.0041, 0.3595], ["Ga", 0.4954, 0.745, 0.3553], ["In", 0.7404, 0.4886, 0.3579], ["Sb", 0.1164, 0.125, 0.3124], ["Sb", 0.3836, 0.375, 0.3124], ["Sb", 0.1164, 0.625, 0.3124], ["Sb", 0.3836, 0.875, 0.3124], ["Sb", 0.6164, 0.125, 0.3124], ["Sb", 0.8836, 0.375, 0.3124], ["Sb", 0.6164, 0.625, 0.3124], ["Sb", 0.8836, 0.875, 0.3124], ["Ga", 0.0, 0.0, 0.2677], ["In", 0.25, 0.25, 0.2677], ["Ga", 0.0, 0.5, 0.2677], ["In", 0.25, 0.75, 0.2677], ["Ga", 0.5, 0.0, 0.2677], ["In", 0.75, 0.25, 0.2677], ["Ga", 0.5, 0.5, 0.2677], ["In", 0.75, 0.75, 0.2677], ["Sb", 0.1164, 0.375, 0.2231], ["Sb", 0.3836, 0.125, 0.2231], ["Sb", 0.1164, 0.875, 0.2231], ["Sb", 0.3836, 0.625, 0.2231], ["Sb", 0.6164, 0.375, 0.2231], ["Sb", 0.8836, 0.125, 0.2231], ["Sb", 0.6164, 0.875, 0.2231], ["Sb", 0.8836, 0.625, 0.2231], ["Ga", 0.0, 0.25, 0.1785], ["In", 0.25, 0.0, 0.1785], ["Ga", 0.0, 0.75, 0.1785], ["In", 0.25, 0.5, 0.1785], ["Ga", 0.5, 0.25, 0.1785], ["In", 0.75, 0.0, 0.1785], ["Ga", 0.5, 0.75, 0.1785], ["In", 0.75, 0.5, 0.1785], ["Sb", 0.1164, 0.125, 0.1339], ["Sb", 0.3836, 0.375, 0.1339], ["Sb", 0.1164, 0.625, 0.1339], ["Sb", 0.3836, 0.875, 0.1339], ["Sb", 0.6164, 0.125, 0.1339], ["Sb", 0.8836, 0.375, 0.1339], ["Sb", 0.6164, 0.625, 0.1339], ["Sb", 0.8836, 0.875, 0.1339], ["Ga", 0.9958, 0.0, 0.0901], ["In", 0.2511, 0.2508, 0.0864], ["Ga", 0.9953, 0.5015, 0.0885], ["In", 0.2554, 0.7467, 0.0884], ["Ga", 0.4982, 0.0037, 0.0896], ["In", 0.7574, 0.2465, 0.0887], ["Ga", 0.4976, 0.4995, 0.0897], ["In", 0.752, 0.7535, 0.0886], ["Sb", 0.1044, 0.3712, 0.0417], ["Sb", 0.4002, 0.1368, 0.0417], ["Sb", 0.1288, 0.8883, 0.0476], ["Sb", 0.3823, 0.6167, 0.04], ["Sb", 0.6304, 0.39, 0.0477], ["Sb", 0.8967, 0.1277, 0.0424], ["Sb", 0.626, 0.8955, 0.045], ["Sb", 0.898, 0.6412, 0.0434], ["Ga", 0.061, 0.2063, 0.9932], ["In", 0.2476, 0.0269, 0.0005], ["Ga", 0.0394, 0.7541, 0.0007], ["In", 0.2122, 0.5161, 0.9969], ["Ga", 0.539, 0.2652, 0.999], ["In", 0.7384, 0.0383, 0.9955], ["Ga", 0.5442, 0.7302, 0.0134], ["In", 0.7408, 0.5392, 0.0035], ["O", 0.3362, 0.8145, 0.6246], ["O", 0.3746, 0.1585, 0.9233], ["O", 0.0901, 0.4385, 0.6687], ["Mg", 0.5979, 0.069, 0.8504], ["Mg", 0.0542, 0.0933, 0.6191], ["Mg", 0.0901, 0.6043, 0.7827], ["O", 0.1259, 0.257, 0.7936], ["O", 0.9854, 0.6807, 0.5386], ["Mg", 0.0135, 0.98, 0.9493], ["Mg", 0.4144, 0.0798, 0.7322], ["Mg", 0.9167, 0.0442, 0.6829], ["O", 0.5975, 0.1009, 0.4595], ["Mg", 0.8634, 0.5182, 0.9219], ["O", 0.6616, 0.8042, 0.8966], ["Mg", 0.0086, 0.1635, 0.9037], ["Mg", 0.2885, 0.0616, 0.5778], ["O", 0.3274, 0.3808, 0.7213], ["Mg", 0.8577, 0.6707, 0.8664], ["Mg", 0.9762, 0.2224, 0.8231], ["Mg", 0.5069, 0.6549, 0.5763], ["O", 0.1943, 0.0255, 0.6212], ["O", 0.4413, 0.7405, 0.873], ["O", 0.1837, 0.8592, 0.6866], ["O", 0.4546, 0.4923, 0.5001], ["Mg", 0.6881, 0.7125, 0.7813], ["Mg", 0.4489, 0.4629, 0.7973], ["O", 0.8449, 0.5363, 0.6876], ["O", 0.344, 0.3747, 0.5657], ["Mg", 0.4897, 0.4107, 0.5484], ["O", 0.0442, 0.0121, 0.8955], ["Mg", 0.6085, 0.4744, 0.7449], ["O", 0.1311, 0.418, 0.8549], ["Mg", 0.7237, 0.4491, 0.6826], ["Mg", 0.9902, 0.9502, 0.8477], ["Mg", 0.5828, 0.778, 0.85], ["O", 0.8197, 0.6644, 0.9229], ["O", 0.685, 0.3253, 0.8927], ["Mg", 0.992, 0.4924, 0.8516], ["O", 0.9073, 0.8254, 0.8755], ["O", 0.8114, 0.1708, 0.5807], ["O", 0.2632, 0.9356, 0.5438], ["Mg", 0.312, 0.4039, 0.6688], ["O", 0.5548, 0.781, 0.7943], ["O", 0.4551, 0.3738, 0.6428], ["Mg", 0.9297, 0.7525, 0.7871], ["Mg", 0.4992, 0.8188, 0.6333], ["O", 0.7018, 0.978, 0.8303], ["Mg", 0.6992, 0.2028, 0.5456], ["Mg", 0.4208, 0.7363, 0.7697], ["Mg", 0.2484, 0.3364, 0.7658], ["Mg", 0.1913, 0.8766, 0.6317], ["O", 0.1726, 0.9782, 0.9529], ["O", 0.398, 0.1298, 0.6147], ["Mg", 0.1552, 0.0063, 0.7049], ["O", 0.2594, 0.4216, 0.9492], ["Mg", 0.0477, 0.4761, 0.6179], ["Mg", 0.9814, 0.4783, 0.7059], ["O", 0.1675, 0.4773, 0.7639], ["Mg", 0.6777, 0.68, 0.5205], ["Mg", 0.1373, 0.4057, 0.9095], ["Mg", 0.0814, 0.1515, 0.5308], ["O", 0.2017, 0.1834, 0.564], ["Mg", 0.3362, 0.5916, 0.5132], ["O", 0.3391, 0.5363, 0.8834], ["Mg", 0.5207, 0.0724, 0.5057], ["O", 0.7462, 0.1525, 0.7641], ["Mg", 0.6525, 0.9384, 0.9212], ["O", 0.49, 0.9373, 0.6675], ["Mg", 0.062, 0.7924, 0.7109], ["O", 0.5222, 0.1673, 0.705], ["Mg", 0.6266, 0.4123, 0.9328], ["O", 0.5479, 0.5441, 0.9215], ["Mg", 0.5556, 0.8891, 0.7144], ["O", 0.2106, 0.6422, 0.8245], ["Mg", 0.0523, 0.2739, 0.6752], ["Mg", 0.2062, 0.126, 0.7824], ["O", 0.013, 0.2499, 0.6204], ["Mg", 0.3463, 0.8829, 0.6852], ["Mg", 0.7847, 0.8581, 0.8443], ["O", 0.8131, 0.7407, 0.7498], ["Mg", 0.0688, 0.679, 0.587], ["O", 0.9551, 0.5954, 0.61], ["Mg", 0.7707, 0.7598, 0.5997], ["O", 0.9332, 0.3673, 0.8145], ["Mg", 0.7126, 0.4805, 0.5832], ["O", 0.391, 0.1231, 0.5294], ["O", 0.3293, 0.732, 0.4901], ["O", 0.1463, 0.9979, 0.7606], ["O", 0.294, 0.9717, 0.8892], ["Mg", 0.9944, 0.9746, 0.7685], ["O", 0.11, 0.4139, 0.575], ["O", 0.4439, 0.7746, 0.7151], ["O", 0.9858, 0.4724, 0.4879], ["Mg", 0.4294, 0.891, 0.897], ["O", 0.1063, 0.6263, 0.4506], ["Mg", 0.285, 0.795, 0.5681], ["O", 0.5621, 0.5142, 0.5786], ["O", 0.4862, 0.6561, 0.6355], ["Mg", 0.402, 0.4763, 0.9317], ["Mg", 0.2396, 0.5003, 0.5718], ["O", 0.6844, 0.4138, 0.6323], ["Mg", 0.8552, 0.8149, 0.9282], ["O", 0.7988, 0.1487, 0.688], ["Mg", 0.3219, 0.2733, 0.9554], ["O", 0.1651, 0.7416, 0.8964], ["O", 0.3087, 0.572, 0.6809], ["Mg", 0.6994, 0.5348, 0.8304], ["O", 0.6374, 0.8462, 0.6099], ["Mg", 0.1047, 0.3907, 0.5189], ["Mg", 0.0698, 0.6641, 0.9291], ["Mg", 0.4029, 0.2326, 0.8069], ["Mg", 0.5241, 0.1296, 0.5808], ["Mg", 0.288, 0.9584, 0.835], ["Mg", 0.0728, 0.607, 0.5034], ["Mg", 0.3288, 0.6545, 0.6267], ["Mg", 0.5182, 0.0984, 0.9395], ["O", 0.887, 0.2213, 0.8761], ["O", 0.4786, 0.344, 0.959], ["O", 0.7143, 0.3645, 0.8153], ["O", 0.5486, 0.4943, 0.8384], ["O", 0.1479, 0.2364, 0.898], ["O", 0.0762, 0.7565, 0.7652], ["O", 0.9934, 0.2736, 0.5274], ["O", 0.4202, 0.5797, 0.7615], ["O", 0.6407, 0.0872, 0.9025], ["Mg", 0.8051, 0.043, 0.7985], ["O", 0.2026, 0.1857, 0.9803], ["Mg", 0.1985, 0.276, 0.8449], ["O", 0.2868, 0.134, 0.8319], ["O", 0.1349, 0.8116, 0.5863], ["Mg", 0.8994, 0.8083, 0.5215], ["Mg", 0.2227, 0.0982, 0.9186], ["O", 0.5654, 0.2772, 0.5665], ["Mg", 0.5914, 0.3391, 0.8495], ["Mg", 0.3053, 0.015, 0.5003], ["O", 0.3077, 0.0399, 0.6956], ["O", 0.1374, 0.8867, 0.835], ["O", 0.4701, 0.9779, 0.8488], ["Mg", 0.0373, 0.3807, 0.7716], ["O", 0.9828, 0.6455, 0.8286], ["O", 0.7545, 0.2694, 0.4994], ["O", 0.6264, 0.6192, 0.4706], ["O", 0.8436, 0.4224, 0.5595], ["O", 0.8526, 0.0088, 0.6333], ["O", 0.9854, 0.1382, 0.9577], ["Mg", 0.4817, 0.586, 0.8748], ["Mg", 0.8786, 0.3614, 0.5087], ["O", 0.1228, 0.6457, 0.9805], ["Mg", 0.823, 0.8392, 0.7089], ["Mg", 0.7325, 0.9129, 0.6473], ["O", 0.974, 0.3206, 0.7229], ["Mg", 0.8286, 0.5971, 0.7367], ["Mg", 0.2716, 0.1252, 0.6522], ["Mg", 0.0998, 0.7368, 0.8458], ["Mg", 0.4468, 0.2888, 0.7256], ["O", 0.557, 0.7714, 0.5376], ["O", 0.3283, 0.3715, 0.8145], ["Mg", 0.8907, 0.5728, 0.5603], ["Mg", 0.7495, 0.1906, 0.9034], ["O", 0.2457, 0.2786, 0.6429], ["Mg", 0.49, 0.9233, 0.7969], ["O", 0.7363, 0.3695, 0.7339], ["Mg", 0.6526, 0.9002, 0.5579], ["O", 0.352, 0.6469, 0.5674], ["O", 0.339, 0.1941, 0.7592], ["O", 0.7301, 0.7033, 0.8342], ["Mg", 0.2925, 0.6837, 0.8715], ["O", 0.818, 0.7771, 0.6545], ["Mg", 0.6617, 0.2779, 0.7736], ["Mg", 0.9189, 0.2823, 0.5771], ["O", 0.339, 0.8669, 0.7912], ["Mg", 0.15, 0.2864, 0.5989], ["O", 0.1566, 0.0732, 0.48], ["O", 0.6192, 0.1559, 0.9788], ["Mg", 0.8147, 0.352, 0.8569], ["O", 0.0338, 0.6561, 0.6889], ["O", 0.9486, 0.5211, 0.7596], ["O", 0.6403, 0.666, 0.9846], ["Mg", 0.6659, 0.0842, 0.7209], ["O", 0.9945, 0.8146, 0.9561], ["Mg", 0.5015, 0.0874, 0.6575], ["O", 0.0199, 0.519, 0.9127], ["O", 0.5256, 0.3531, 0.7679], ["O", 0.0173, 0.9, 0.502], ["O", 0.5153, 0.2032, 0.8417], ["O", 0.9564, 0.9213, 0.7164], ["Mg", 0.2494, 0.4959, 0.8374], ["Mg", 0.9052, 0.6499, 0.6578], ["Mg", 0.5896, 0.2989, 0.6231], ["O", 0.7879, 0.9479, 0.9504], ["Mg", 0.1547, 0.5836, 0.6694], ["O", 0.4427, 0.9541, 0.4786], ["O", 0.702, 0.9336, 0.7017], ["Mg", 0.1023, 0.9227, 0.5499], ["Mg", 0.7689, 0.1429, 0.6336], ["Mg", 0.4639, 0.6303, 0.6948], ["O", 0.8115, 0.8768, 0.5622], ["O", 0.7589, 0.4566, 0.9553], ["O", 0.1959, 0.5355, 0.5208], ["Mg", 0.4576, 0.8088, 0.4977], ["O", 0.5071, 0.9465, 0.9391], ["O", 0.9559, 0.0812, 0.8081], ["Mg", 0.3718, 0.2865, 0.6095], ["O", 0.0607, 0.1095, 0.6781], ["Mg", 0.5463, 0.5042, 0.6375], ["O", 0.2102, 0.2975, 0.4941], ["Mg", 0.8239, 0.429, 0.7799], ["Mg", 0.3058, 0.2553, 0.5324], ["O", 0.6156, 0.1461, 0.6277], ["O", 0.584, 0.5257, 0.6944], ["O", 0.7137, 0.5566, 0.7739], ["Mg", 0.1868, 0.8558, 0.7817], ["Mg", 0.6613, 0.6707, 0.9287], ["Mg", 0.3959, 0.1085, 0.8709], ["Mg", 0.2959, 0.5247, 0.7355], ["O", 0.5289, 0.9966, 0.7522], ["O", 0.7802, 0.7632, 0.4926], ["O", 0.7496, 0.6334, 0.5675], ["O", 0.8316, 0.5072, 0.8655], ["Mg", 0.8692, 0.0176, 0.5777], ["O", 0.8942, 0.8939, 0.8026], ["O", 0.0186, 0.0441, 0.5667], ["O", 0.1824, 0.5918, 0.6149], ["Mg", 0.8353, 0.2477, 0.7257], ["Mg", 0.1618, 0.8983, 0.9002], ["O", 0.6157, 0.0501, 0.5466]]}, "definitions": "The barrier for holes is the channel's valence edge less the insulator's, and that for electrons is the insulator's conduction edge less the channel's. By our own rule, the glass's valence edge passes over one filled level for every 20 anions, which in oxides usually puts it 0.2 to 0.7 eV under the highest, and with nitrogen can put it further. Its conduction edge passes over up to as many empty levels that are spread over fewer than ten atoms.", "notes_on_the_results": {"caveats": ["The channel has next to no gap in this calculation, and any that the real one has would lower the barrier for electrons."]}, "run_times": ["r²SCAN and HSE06 on the channel's crystal in our DFT code (8 atoms): 296 s on 16 vCPUs (Intel Xeon).", "melt, quench and vibrations of the glass with PET-MAD, 6 runs (132 atoms): 2,167 to 2,276 s each on 4 vCPUs (AMD EPYC).", "r²SCAN relaxation of the glass in our DFT code, 6 runs (132 atoms): 111 to 925 s each on 16 vCPUs (AMD EPYC, Intel Xeon).", "levels of the glass in our DFT code, once with HSE06 and twice with dielectric-dependent PBE0, 6 runs (132 atoms): 323 to 548 s each on 16 vCPUs (AMD EPYC).", "melt and quench of the insulator on the channel with PET-MAD, 10 runs (314 atoms): 749 to 1,890 s each on 16 vCPUs (AMD EPYC, Intel Xeon).", "r²SCAN relaxation of the stack in our DFT code, 10 runs (314 atoms): 381 to 1,408 s each on 16 vCPUs (AMD EPYC, Intel Xeon)."]}